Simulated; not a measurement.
{"formula": "Y6CTe5", "space_group": "C2/m", "property": "relaxed structure and formation energy", "method": {"name": "r²SCAN+rVV10", "program": "dft"}, "notes": ["A learned potential took the relaxation's first steps, and DFT finished it. No distortion of lower symmetry was looked for, except any that an order of spins or orbitals brings, so the crystal may be unstable against one.", "The values with spin–orbit coupling rest on a further run, with no atom moved. All the others leave it out.", "The hull is built from a list of measured and predicted phases of these elements, in the same method. Most of those were relaxed by a learned potential and then loosely by DFT, which in a few left the potential's cell as it was.", "In our tests the cohesive energies of 22 transition metals missed by 0.4 eV per atom on average, and a compound carries its elements' errors in proportion.", "The states at the Fermi level are averaged over about 0.1 eV.", "A label such as Y1 counts that element's sites, in the structure's order.", "Our list of phases has no other structure of this formula, so none was compared."], "structure": {"cell": {"a": 7.402, "b": 12.738, "c": 7.282, "beta": 109.48}, "sites": [["Y", "4i", 0.2045, 0, 0.7757], ["Y", "8j", 0.2097, 0.1406, 0.2115], ["C", "2a", 0, 0, 0], ["Te", "2d", 0, 0.5, 0.5], ["Te", "4g", 0, 0.336, 0], ["Te", "4h", 0, 0.18, 0.5]], "relaxed_in": "r²SCAN+rVV10", "before_relaxation": {"source": "a calculated one from the Alexandria database", "space_group": "C2/m", "cell": {"a": 7.46, "b": 12.819, "c": 7.307, "beta": 109.36}, "sites": [["Y", "4i", 0.2028, 0, 0.7749], ["Y", "8j", 0.2084, 0.1396, 0.2104], ["C", "2a", 0, 0, 0], ["Te", "2d", 0, 0.5, 0.5], ["Te", "4g", 0, 0.3361, 0], ["Te", "4h", 0, 0.1808, 0.5]]}}, "values": {"formation_energy_eV_per_atom": -1.436, "energy_above_hull_meV_per_atom": 0, "cohesive_energy_eV_per_atom": 5.29, "band_gap_eV": 0.0, "states_at_fermi_level_per_eV_per_atom": 0.56, "unenhanced_sommerfeld_coefficient_mJ_per_K2_per_mol_of_atoms": 1.33, "density_g_per_cm3": 6.07, "volume_Å3_per_atom": 26.97, "magnetic_order": "none", "formation_energy_with_spin_orbit_eV_per_atom": -1.429, "band_gap_with_spin_orbit_eV": 0.0, "states_at_fermi_level_with_spin_orbit_per_eV_per_atom": 0.56, "dimensions_of_bonding": 3, "is_polar": false, "nearest_neighbours_Å": {"Y–C": 2.53, "Y–Te": 3.04}, "neighbours": {"Y1": "1 C at 2.57 Å, 5 Te (2 at 3.07, 2 at 3.09 and 1 at 3.43 Å) and 4 Y (2 at 3.58 and 2 at 3.63 Å) [YCTe₅ octahedron, uneven bonds, angles 80 to 99°]", "Y2": "1 C at 2.53 Å, 5 Te at 3.04 to 3.35 Å and 4 Y (1 at 3.57, 2 at 3.58 and 1 at 3.63 Å) [YCTe₅ octahedron, uneven bonds, angles 79 to 101°]", "C": "6 Y (4 at 2.53 and 2 at 2.57 Å)", "Te1": "6 Y (4 at 3.04 and 2 at 3.43 Å)", "Te2": "6 Y (2 at 3.05, 2 at 3.06 and 2 at 3.07 Å)", "Te3": "6 Y (2 at 3.04, 2 at 3.09 and 2 at 3.35 Å)"}, "lowest_mixture_of_other_formulas": [{"formula": "YTe", "space_group": "P6_3/mmc", "share_of_atoms": 0.667, "formation_energy_eV_per_atom": -1.578, "structure_is_by_analogy": true}, {"formula": "Y2CTe", "space_group": "P6_3/mmc", "share_of_atoms": 0.333, "formation_energy_eV_per_atom": -1.118, "structure_is_from": "OQMD"}], "energy_above_that_mixture_meV_per_atom": -11}, "notes_on_the_results": {"notes": ["Through its 1 C and 5 Te, each Y shares edges with 12 Y, and corners with 6 Y (Y–C/Te–Y 161 to 180°).", "The formation energy is relative to hcp Y (ferromagnetic in r²SCAN+rVV10, unlike the real metal; the moments lower that metal by about 40 meV per Y atom), graphite and trigonal Te.", "The YTe in the mixture lies 35 meV per atom below a measured form, which is in space group Fm-3m (COD 9008769).", "The relaxed crystal is itself among the listed phases, one from Alexandria.", "No lower state came from starting with parallel spins. The first, coarse run had moments, which died in the relaxation."], "on_the_method": {"known_error": "On compounds with a large volume per atom in our tests, it missed measured formation enthalpies by 0.06 eV per atom and volumes by 1.7% on average. Its competing phases and elements may have used any of our builds. Put on one zero, their energies agreed within 0.13 meV per atom in nine of ten, but about one magnetic run in fifty ended in another state."}}, "run_times": {"relaxation_and_ground_state": ["The learned potential PET-MAD, first guess at the structure, which DFT may not use (12 atoms): 13 s on 4 vCPUs (AMD EPYC).", "r²SCAN+rVV10 single point (12 atoms, 30 k-points, spin-polarised): 29 s on 4 vCPUs (AMD EPYC).", "r²SCAN+rVV10 single point, 4 runs (12 atoms): from 7 s (5×5×5 k-mesh, light settings) to 18 s (5×5×5 k-mesh, spin-polarised, light settings) on 16 vCPUs (AMD EPYC), summing to 49 s.", "r²SCAN+rVV10 relaxation, 2 runs (12 atoms, 5×5×5 k-mesh, spin-polarised, 5 steps): 73 to 80 s each on 16 vCPUs (AMD EPYC).", "r²SCAN+rVV10 single point with band energies (12 atoms, 135 k-points, bands at 241 k-points): 28 s on 16 vCPUs (AMD EPYC).", "r²SCAN+rVV10 single point with density of states (12 atoms, 4×4×4 k-mesh, 8×8×8 k-mesh for the density of states): 15 s on 16 vCPUs (AMD EPYC).", "r²SCAN+rVV10+SOC single point with density of states (12 atoms, 4×4×4 k-mesh, 8×8×8 k-mesh for the density of states): 55 s on 16 vCPUs (AMD EPYC).", "Together these used 83 vCPU-minutes."]}}